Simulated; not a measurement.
{"step": "MoCp(CO)2(NO)* → Mo(CO)2(NO)* + (Cp)*", "abbreviations": {"Cp": "cyclopentadienyl, C5H5"}, "face": "Mo(110)", "about": "Part of a network of reactions for the thermal atomic layer deposition of Mo on itself. The slab was cut from the crystal at rev-vdW-DF2's lattice (a = 3.149 Å), and is 6.7 Å thick, with its lowest 50% of atoms held. In rev-vdW-DF2's tests of this slab with Cl, CO and an adatom, a finer k-mesh than the energies' moved an energy of adsorption by up to 0.03 eV (1.5%), a wider cell (where the site was the same) by 0.02 eV (0.8%), and more held layers by 0.02 eV (0.9%), where the percentages are of those energies' mean size. ", "method": "Plane-wave PAW DFT in our DFT code. rev-vdW-DF2 made the structures and vibrations, from starts that learned potentials proposed, and r²SCAN+rVV10, optB88-vdW and RPBE are single points on those structures. optB88-vdW is close kin to rev-vdW-DF2, so their agreement shows little, and RPBE has no dispersion, so it binds large fragments too weakly. A star marks what is adsorbed. Each fragment is alone in its cell on a clean face, where a film that grows is crowded and rough. Energies are electronic, with no zero-point energy unless they say so. The slab is Mo100, with its lowest 50 atoms held, in a cell of 1.75 nm² by 25 Å, with a dipole correction. Its k-mesh is 2×2 shifted for structures and 3×3 for energies, which are extrapolated from a Gaussian smearing of 0.2 eV. Each energy had a search for lower electronic states. rev-vdW-DF2's also tested for a magnet, and the other methods have spin only where it found one. Wavenumbers are with the slab held still, so by the reduced mass the stretch of a bond to one of its atoms is too low, by up to about half where that atom is much the lighter. Reactants and products are each at their lowest found, and apart, from runs that aren't among those timed here. For a metal complex that any cycle doses, a whole silane, H2, O2, O3 and N2O, that is only among the forms in which it lands from the gas. Free molecules and solids were relaxed in rev-vdW-DF2 too, in cells and meshes of their own, and each method has one cutoff for them and the slab. Atoms count as bonded within 1.22 times the sum of their covalent radii plus 0.1 Å, and hollows of different stacking aren't told apart.", "search": "The learned potential PET-MAD began 32 scans, and refined the lowest. Another learned potential climbed from 32 copies of the lowest tops. DFT tried 2 of the lowest paths, and a lower one may exist. Moves between sites and conformers are taken to be faster than the step. One calculator jumped between all these structures, which is the likely cause of any warning on its trajectory's energy.", "known_errors": ["Against 15 barriers of small molecules on Ru, Rh, Ir and NiAl, derived from measurements (three are those of functionals that match molecular beams, one of them RPBE), the mean absolute error was 0.41 eV (46% of the mean size) in rev-vdW-DF2, 0.50 (55%) in r²SCAN+rVV10, 0.35 (39%) in optB88-vdW and 0.16 (18%) in RPBE. On average rev-vdW-DF2 put the 7 from the gas 0.56 eV (77%) too low, the 5 splittings on the surface 0.29 eV (31%) too low and the 3 recombinations 0.28 eV (22%) too high. In rev-vdW-DF2, 29 differences between them of over 0.2 eV (0.87 on average) were 58% off, and 86% had the right sign. So rev-vdW-DF2 missed our pass mark (0.2 eV and 25%, with differences under 50% off and 85% right in sign). RPBE met it. Trends between faces are barely tested. No measured case had a halogen, a precursor or a large ligand, or was on Mo or a silicide.", "In all 26 whole reactions that were checked against tabulated enthalpies (of metal halides, carbonyls and RuO₄), all four methods put the way from the gaseous precursor to the film too far uphill, by a mean 1.6 to 1.9 eV a molecule (47% to 57% of the mean size). Their spread doesn't show this error, and how it's shared among the steps is unknown.", "A random 162 steps were searched again on PET-MAD alone, about three times as hard and from another seed. In rev-vdW-DF2 its top was over 0.1 eV lower (about 14% of a typical barrier) in 24, and that much higher in 11. Only 10 of the lower ones were converged saddles that lead to the products, and those were at most 0.5 eV lower.", "As a test of the program alone, VASP made r²SCAN+rVV10 single points on the same structures for 1099 steps of smaller fragments without spin. Its barriers differed from our DFT code's by a mean 0.004 eV (0.6% of their mean size), and by at most 0.03."], "outcome": "The top is a saddle that was converged on DFT's forces, with a negative curvature along its mode. DFT relaxations from its two sides gave the structures before and after it. Those could stop at 0.05 eV/Å, so either may be a shelf and no true minimum. It's the highest point of a path of several stages, not all of which DFT followed. The reactants are still whole on both sides of this saddle, so it only changes how they're bound. A further search went on from there towards the products, and its top lies 0.90 eV lower in rev-vdW-DF2.", "reaction_energy_eV": {"rev-vdW-DF2": 0.2, "r²SCAN+rVV10": 0.13, "optB88-vdW": 0.31, "RPBE": 0.49, "range": "0.36 eV, 127% of their mean size (0.18 eV without RPBE)", "signs": "agree"}, "in_rev-vdW-DF2": {"apart": {"MoCp(CO)2(NO)*": "Mo to 3 Mo; C to 3 Mo (×2); O to 2 Mo (×2); O to 1 Mo; N to 3 Mo", "Mo(CO)2(NO)*": "Mo to 4 Mo; C to 3 Mo (×2); O to 1 Mo; N to 3 Mo; O to 2 Mo", "(Cp)*": "C to 2 Mo (×4); C to 1 Mo"}, "along_the_path": {"before": {"eV_against_the_top_on_the_structures_mesh": -1.76, "parting_Mo1–C4_Å": 2.35, "bonded": "Mo to 3 Mo; C to 3 Mo; O to 2 Mo; C to 4 Mo; N to 3 Mo; O to 1 Mo"}, "top": {"eV_against_the_top_on_the_structures_mesh": 0.0, "parting_Mo1–C4_Å": 2.32, "bonded": "Mo to 3 Mo; C to 3 Mo (×2); O to 2 Mo; N to 3 Mo; O to 1 Mo"}, "after": {"eV_against_the_top_on_the_structures_mesh": -0.16, "parting_Mo1–C4_Å": 2.31, "bonded": "Mo to 3 Mo; C to 1 Mo; C to 2 Mo; H to 1 Mo; C to 4 Mo (×2); O to 2 Mo; N to 3 Mo; O to 1 Mo"}}, "at_the_top": {"bonds_to_the_slab_Å": {"Mo1–Mo(s)": [2.76, 2.79, 2.84], "C12–Mo(s)": [2.13, 2.24, 2.36], "O13–Mo(s)": [2.15, 2.28], "C14–Mo(s)": [2.08, 2.28, 2.32], "N16–Mo(s)": [2.09, 2.24, 2.27], "O17–Mo(s)": [2.06]}, "own_bonds_Å": {"Mo1–C4": 2.32, "C2–C4": 1.45, "C4–C6": 1.44, "C6–C8": 1.4, "C2–C10": 1.41, "C8–C10": 1.42, "Mo1–C12": 2.01, "C12–O13": 1.36, "Mo1–C14": 2.19, "Mo1–O15": 2.0, "C14–O15": 1.35, "Mo1–N16": 1.99, "N16–O17": 1.38}, "bader_charge_e": -2.87, "bader_charges_e": {"Mo1": 1.42, "C2": -0.11, "C4": -0.25, "C6": -0.06, "C8": 0.0, "C10": -0.09, "C12": -0.28, "O13": -1.06, "C14": -0.24, "O15": -1.03, "N16": -0.75, "O17": -0.59}, "work_function_eV": {"clean": 4.84, "with_it": 4.74}, "d_band_centre_of_the_bonded_atoms_when_clean_eV": -0.2, "largest_move_of_a_slab_atom_Å": 0.23, "wavenumbers_cm-1": "48i 62 72 95 120 121 129 157 175 182 240 253 276 295 304 314 350 368 385 416 461 474 544 580 591 621 711 724 736 784 808 827 874 883 973 991 1026 1048 1054 1085 1098 1229 1293 1330 1401 1417 2973 3036 3093 3118 3143", "structure_Å": "Mo1 0.00 0.00 2.33; C2 2.34 1.63 3.04; H3 2.25 2.64 2.64; C4 1.37 1.00 3.92; H5 0.59 1.59 4.43; C6 2.02 -0.14 4.48; H7 1.59 -0.81 5.23; C8 3.30 -0.25 3.93; H9 4.01 -1.05 4.13; C10 3.51 0.84 3.05; H11 4.47 1.12 2.58; C12 -0.10 1.79 1.42; O13 -0.43 3.07 1.77; C14 -1.79 -0.93 1.50; O15 -1.78 -0.75 2.83; N16 1.46 -1.08 1.52; O17 2.39 -1.93 2.07; Mo(s) -0.17 -1.86 0.19; Mo(s) -1.22 0.72 -0.04; Mo(s) 1.66 0.77 0.22; Mo(s) 0.77 3.29 0.01; Mo(s) -1.99 3.34 0.13; Mo(s) -2.92 -1.87 0.03; Mo(s) 2.65 -1.93 0.03"}}, "notes": ["Whatever has over nine atoms other than H is in a wider cell than the rest. Each energy is taken against its own cell's clean slab."], "doubts": ["Some of these results are doubtful; see the notes after them."], "notes_on_the_results": {"doubts": ["On PET-MAD the molecule broke as it landed in 39 of 112 tries, so it probably also has a faster way to split than this one."]}, "run_times": ["a search for a fragment's poses with the learned potential PET-MAD (117 atoms): 1,291 s on 16 vCPUs (AMD EPYC).", "a search for a step's saddles with the learned potential PET-MAD, 2 runs (117 atoms): 3,010 to 3,157 s each on 16 vCPUs (AMD EPYC).", "rev-vdW-DF2 search for a saddle and its ends in our DFT code, with the learned potential PET-MAD choosing the steps, 2 runs (117 atoms): 3,292 to 3,955 s each on 16 vCPUs (AMD EPYC).", "rev-vdW-DF2 relaxation of a slab in our DFT code (100 atoms): 112 s on 16 vCPUs (AMD EPYC).", "rev-vdW-DF2 single point on a slab in our DFT code, with a search for lower electronic states, 2 runs (100 atoms): 64 to 610 s each on 16 vCPUs (AMD EPYC).", "r²SCAN+rVV10 single point on a slab in our DFT code, with a search for lower electronic states, 2 runs (100 to 117 atoms): 253 to 416 s each on 16 vCPUs (AMD EPYC).", "optB88-vdW single point on a slab in our DFT code, with a search for lower electronic states, 2 runs (100 to 117 atoms): 78 to 188 s each on 16 vCPUs (AMD EPYC).", "RPBE single point on a slab in our DFT code, with a search for lower electronic states, 2 runs (100 to 117 atoms): 63 to 134 s each on 16 vCPUs (AMD EPYC).", "searches for saddles and their ends with a learned potential, and not DFT (117 atoms): 43 s on one shared H100.", "a run of our DFT code that needed more memory (117 atoms): 985 s on 16 vCPUs (AMD EPYC).", "rev-vdW-DF2 single point on a slab in our DFT code, with a search for lower electronic states (117 atoms): 370 s on 32 vCPUs (AMD EPYC).", "rev-vdW-DF2 force constants of an adsorbate by finite differences in our DFT code, 3 runs (117 atoms): 1,401 to 2,328 s each on 16 vCPUs (AMD EPYC)."]}